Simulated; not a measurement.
{"formula": "NiPdS2", "space_group": "P-4m2", "property": "optical response and colour of a metal", "method": {"name": "r²SCAN", "program": "dft", "known_error": "In our tests on 21 metals, its reflectance near 633 nm missed the measured one by 4 percentage points in the median, but by 19 to 28 in copper, TiN and AuAl₂, and in an earlier test by 38 in VN."}, "notes": ["The spectrum is that of independent particles, without local fields or spin–orbit coupling. The free electrons' damping isn't calculated, but taken as 0.1 eV. The transitions between bands are smeared by 0.1 eV, and their lifetimes, which would smooth peaks and dips, are left out.", "A reflectance is a flat surface's at normal incidence, and the colour is that of its mirror reflection in daylight. They and ε are means over polarisations. The film is free-standing and has that mean ε, and the sunlight is AM1.5G. The sphere is far smaller than the wavelength, and a value for a range is a mean over photon energy."], "caution": "Some of these results are doubtful; see the notes after them.", "values": {"unscreened_plasma_energy_of_free_electrons_eV": null, "polarisation_of_plasmon_and_onset": "none, as they are those of the mean ε", "lowest_plasmon_eV": null, "interband_onset_eV": null, "reflectance_percent": {"450 nm": 44, "550 nm": 46, "633 nm": 46, "650 nm": 46}, "permittivity_at_633_nm": {"ε1": 13, "ε2": 18}, "interband_ε2": {"0.5 eV": 1.7, "0.75 eV": 1.5, "1 eV": 5.0, "1.25 eV": 11, "1.5 eV": 14, "2 eV": 18, "3 eV": 13, "5 eV": 7.3}, "colour_CIELAB": {"L*": 74, "a*": -1, "b*": 2, "C*": 2}, "sunlight_absorbed_by_an_opaque_piece_percent": 56, "daylight_through_a_10_nm_film_percent": 25, "width_of_hyperbolic_range_eV": 0.0, "absorption_of_a_small_sphere_in_water_um2_per_um3": {"400 to 700 nm": 13, "700 to 1350 nm": 2.2}, "mean_interband_ε2_from_800_to_2500_nm": 6.7}, "structure": {"cell": {"a": 3.379, "c": 12.022}, "sites": [["Ni", "2g", 0, 0.5, 0.118], ["Pd", "2g", 0, 0.5, 0.6319], ["S", "1a", 0, 0, 0], ["S", "1d", 0, 0, 0.5], ["S", "2e", 0, 0, 0.2349]], "relaxed_in": "r²SCAN", "starting_structure": "a calculated one, made by putting other elements into a structure from the Materials Project or the Crystallography Open Database and relaxing it with the learned potential PET-OMat"}, "ground_state": {"method": "r²SCAN", "program": "dft", "energy_above_hull_meV_per_atom": 42, "magnetic_order": "none"}, "notes_on_the_results": {"notes": ["In this method it is a semimetal, whose few free carriers depend on how the Fermi level is smeared. Their plasma energy comes out about 0.5 eV, which is too rough to count as a value, and the plasmon gets none either.", "Up to 8 eV, the mean ε₂ of the transitions between bands has local peaks of 18 at 2.1 eV and 7.7 at 4.9 eV. It is already over 1 at 0.3 eV, the lowest energy that is looked at, so no onset is given.", "At 633 nm, depending on the polarisation, it reflects 44% across c and 51% along c, a contrast of 8 points by the unrounded values.", "The absorption of a small sphere of it in water has no strong, clear peak between 0.5 and 5 eV, but rises to 46 μm² per μm³ by 5 eV. The sphere's plasmon needs ε₁ near −3.5 and a small ε₂.", "From 5.33 eV to 7.31 eV, ε₁ is negative for one polarisation and positive for another, and that is the widest of several such stretches. But to count as hyperbolic it has to be larger in size than ε₂ in both, and no such range is 0.05 eV wide. Within that stretch it comes nearest at 6.24 eV, where ε is 2.0 + 4.3i across c and −2.4 + 5.3i along c.", "The remaining notes are on the crystal's structure and ground state.", "The ground state's bands, in r²SCAN, touch or overlap only slightly, and that functional can close a real gap."]}, "run_times": {"this_property": ["r²SCAN single point with independent-particle optics (8 atoms, 486 k-points, 111 bands, k·p interpolation between the k-points): 95 s on 4 vCPUs (AMD EPYC)."]}}